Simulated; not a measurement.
{"formula": "Co2MnGa", "space_group": "Fm-3m", "property": "pair of antisites", "of": {"defect": "Co and Mn on each other's sites", "charge": 0}, "method": {"name": "r²SCAN supercell, relaxed in a fixed cell", "program": "dft", "known_error": "It wasn't checked against measurement; in seven tests a larger cell changed it by up to 0.34 eV, and may change it by more where the two atoms aren't neighbours or leave their sites."}, "notes": ["Two nearby atoms of unlike elements, from among Co, Ga and Mn, were exchanged in a ferromagnetic supercell of 64 atoms that repeats every 9.8 Å, and all atoms were relaxed in the fixed cell.", "The remaining notes are on the crystal's structure and ground state.", "r²SCAN puts the magnetic metals Cr, Fe and Co too low in energy beside many of their compounds, so one that has been made can seem unstable, most of all where that element is among its competing phases.", "r²SCAN can give a metal moments that are too large, or that the real one lacks, and can choose the wrong order."], "caution": "Some of these results are doubtful; see the notes after them.", "values": {"energy_to_exchange_two_nearby_atoms_eV": -0.15}, "structure": {"cell": {"a": 5.677}, "sites": [["Co", "8c", 0.25, 0.25, 0.25], ["Mn", "4a", 0, 0, 0], ["Ga", "4b", 0.5, 0.5, 0.5]], "relaxed_in": "r²SCAN", "starting_structure": "a calculated one from the Materials Project"}, "ground_state": {"method": "r²SCAN", "program": "dft", "energy_above_hull_meV_per_atom": 1, "magnetic_order": "ferromagnetic"}, "notes_on_the_results": {"notes": ["The cheapest pair is Co–Mn (2.46 Å), whose exchange takes −0.15 eV. Since that is below zero, the crystal is lower with some atoms exchanged than in this order.", "The mean distance to the atoms that were nearest to each site goes from 2.46 to 2.53 Å with Mn on Co's site (3 Mn, 1 Co and 4 Ga) and from 2.46 to 2.41 Å with Co on Mn's site (1 Mn and 7 Co, which end at 2.31 to 2.54 Å).", "The exchanged atoms' moments: Mn −3.4 μB, against +3.0 on its own site; Co +2.1 μB, against +0.9 on its own site. Each is counted in a sphere whose size follows the atom's shortest bond, so part of a change can come from that. It changes the crystal's net moment by −1.59 μB.", "A learned potential (PET-OMat) gave DFT its first guesses, and found no other low minimum by pushing the atoms around this pair, leaving aside any in which it goes back. Also relaxed: Co–Ga (2.46 Å), 0.49 eV higher; Ga–Mn (2.84 Å), 0.80 eV higher."]}, "run_times": {"this_property": ["The learned potential PET-OMat, relaxations of a supercell with an antisite pair (64 atoms, 3 defect positions): 19 s on 16 vCPUs (AMD EPYC).", "r²SCAN relaxation in a fixed cell, 5 runs (64 atoms, 3×3×3 k-mesh, spin-polarised): from 89 s to 1.8 min (both of those: 4 steps) on 16 vCPUs (AMD EPYC), summing to 8.2 min.", "r²SCAN single point, 5 runs (64 atoms, spin-polarised): from 72 s (3×3×3 k-mesh) to 6.6 min (6×6×6 k-mesh) on 16 vCPUs (AMD EPYC), summing to 13 min.", "r²SCAN single point, 2 runs (4 atoms, spin-polarised): 6 s (432 k-points) and 11 s (3,456 k-points) on 4 vCPUs (AMD EPYC).", "Together these used 5.7 vCPU-hours.", "Its runs, timed or not, include those on the perfect crystal."]}}